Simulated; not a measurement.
{"formula": "BaSr2In2O6", "space_group": "I4/mmm", "property": "relaxed structure and formation energy", "method": {"name": "r²SCAN", "program": "dft", "known_error": "On oxides and halides in our tests, it missed measured formation enthalpies by 0.07 eV per atom and volumes by 1% on average. Its competing phases and elements may have used any of our builds. Put on one zero, their energies agreed within 0.13 meV per atom in nine of ten, but about one magnetic run in fifty ended in another state."}, "notes": ["A learned potential took the relaxation's first steps, and DFT finished it. No distortion of lower symmetry was looked for, except any that an order of spins or orbitals brings, so the crystal may be unstable against one.", "The hull is built from a list of measured and predicted phases of these elements, in the same method. Most of those were relaxed by a learned potential and then loosely by DFT, which in a few left the potential's cell as it was.", "A label such as O1 counts that element's sites, in the structure's order.", "The formation energy is relative to bcc Ba, fcc Sr (ferromagnetic in r²SCAN, unlike the real metal; the moments lower that metal by about 8 meV per Sr atom), tetragonal In and O₂ molecules.", "The gap of an oxide of Zn, Cd, In or tetravalent Sn in r²SCAN is often half the real one."], "structure": {"cell": {"a": 4.158, "c": 20.991}, "sites": [["Ba", "2a", 0, 0, 0], ["Sr", "4e", 0, 0, 0.1842], ["In", "4e", 0, 0, 0.3939], ["O", "4e", 0, 0, 0.2962], ["O", "8g", 0, 0.5, 0.0875]], "relaxed_in": "r²SCAN", "before_relaxation": {"source": "a calculated one from the Open Quantum Materials Database", "space_group": "I4/mmm", "cell": {"a": 4.173, "c": 21.13}, "sites": [["Ba", "2a", 0, 0, 0], ["Sr", "4e", 0, 0, 0.1843], ["In", "4e", 0, 0, 0.3936], ["O", "4e", 0, 0, 0.2956], ["O", "8g", 0, 0.5, 0.0872]]}}, "values": {"formation_energy_eV_per_atom": -2.392, "energy_above_hull_meV_per_atom": 86, "cohesive_energy_eV_per_atom": 4.89, "band_gap_eV": 1.34, "gap_is_direct": false, "least_direct_gap_eV": 1.98, "density_g_per_cm3": 5.84, "volume_Å3_per_atom": 16.49, "magnetic_order": "none", "dimensions_of_bonding": 3, "is_polar": false, "nearest_neighbours_Å": {"In–O": 2.05, "Sr–O": 2.35, "Ba–O": 2.77}, "neighbours": {"Ba": "8 O at 2.77 Å [distorted BaO₈ cube]", "Sr": "9 O (1 at 2.35, 4 at 2.91 and 4 at 2.97 Å)", "In": "5 O (1 at 2.05 and 4 at 2.12 Å) [InO₅ square pyramid]", "O1": "1 In at 2.05 Å and 5 Sr (1 at 2.35 and 4 at 2.97 Å)", "O2": "2 In at 2.12 Å (159° apart), 2 Ba at 2.77 Å and 2 Sr at 2.91 Å"}, "shortest_distances_of_other_pairs_Å": {"Sr–In": 3.37, "Ba–In": 3.69, "Ba–Sr": 3.87}, "lowest_mixture_of_other_formulas": [{"formula": "Ba2SrIn2O6", "space_group": "I4/mmm", "share_of_atoms": 0.5, "formation_energy_eV_per_atom": -2.446, "structure_is_from": "OQMD"}, {"formula": "SrIn2O4", "space_group": "Pnma", "share_of_atoms": 0.318, "formation_energy_eV_per_atom": -2.242, "structure_is_from": "the Materials Project"}, {"formula": "SrO", "space_group": "Fm-3m", "share_of_atoms": 0.182, "formation_energy_eV_per_atom": -2.976, "structure_is_from": "the Materials Project"}], "energy_above_that_mixture_meV_per_atom": 86}, "notes_on_the_results": {"notes": ["Through its 8 O, Ba shares faces with 2 Sr, edges with 4 Ba and 8 In, and corners with 8 Sr. Through its 9 O, Sr shares faces with 1 Ba, 4 Sr and 4 In, edges with 4 Sr, and corners with 4 Ba, 4 Sr and 1 In. Through its 5 O, In shares faces with 4 Sr, edges with 4 Ba, and corners with 1 Sr and 4 In (In–O–In 159°).", "Another structure of this formula, one from the Materials Project in space group I4mm, lies 40 meV per atom below the crystal. That structure has a formation energy of −2.432 eV per atom and 16.2 Å³ per atom, and is listed with 11 atoms in its primitive cell. On its own mesh of k-points, that structure's gap is 1.5 eV in r²SCAN.", "No moments survive from a start with parallel spins.", "The band gap is indirect, from the zone-boundary point k = (0.5, 0.5, 0.5) to Γ. The least direct gap lies at Γ. Here k is in the reciprocal axes of the conventional cell."]}, "run_times": {"relaxation_and_ground_state": ["The learned potential PET-MAD, first guess at the structure, which DFT may not use (11 atoms): 13 s on 4 vCPUs (Intel Xeon).", "r²SCAN single point, 2 runs (11 atoms): 9 s (64 k-points, spin-polarised) and 15 s (243 k-points) on 4 vCPUs (AMD EPYC).", "r²SCAN relaxation (11 atoms, 64 k-points, 6 steps): 13 s on 4 vCPUs (AMD EPYC).", "r²SCAN single point with band energies, 2 runs (11 atoms, 64 k-points): 9 s (bands at 14 k-points) and 12 s (bands at 52 k-points) on 4 vCPUs (AMD EPYC).", "Together these used 4.7 vCPU-minutes."]}}